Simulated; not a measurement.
{"formula": "Sc2AsP", "space_group": "P4/mmm", "property": "plasma frequency and Fermi velocity", "method": {"name": "r²SCAN", "program": "The DFT code and BoltzTraP2 26.3.1", "known_error": "In our tests on 28 metals, its plasma frequencies missed the measured ones by 13% in the median and were mostly too high, most of all in the magnets Fe and FeSn, at 1.7 and 2.6 times the measured."}, "notes": ["The sums over the Fermi surface are at 300 K, without spin–orbit coupling. The plasma frequency is Drude's, unscreened. All electrons are taken to have one mean free path λ, which isn't calculated. Correlations that make electrons heavier are left out."], "caution": "Some of these results are doubtful; see the notes after them.", "values": {"plasma_frequency_eV": 2.35, "rms_fermi_velocity_1e5_m_per_s": 6.37, "resistivity_times_mean_free_path_1e-16_ohm_m2": 58.6, "lowest_plasma_frequency_eV": 2.25, "highest_plasma_frequency_eV": 2.56, "resistivity_times_mean_free_path_along_best_axis_1e-16_ohm_m2": 50.6, "resistivity_times_mean_free_path_along_worst_axis_1e-16_ohm_m2": 63.5}, "structure": {"cell": {"a": 3.817, "c": 5.398}, "sites": [["Sc", "1a", 0, 0, 0], ["Sc", "1d", 0.5, 0.5, 0.5], ["As", "1b", 0, 0, 0.5], ["P", "1c", 0.5, 0.5, 0]], "relaxed_in": "r²SCAN", "starting_structure": "a calculated one from the Alexandria database"}, "ground_state": {"method": "r²SCAN", "program": "dft", "energy_above_hull_meV_per_atom": 11, "magnetic_order": "none"}, "notes_on_the_results": {"notes": ["The plasma frequency is 2.25 eV in the ab plane and 2.56 along c, with a root mean square of 2.35. On their own k-mesh, these sums have 0.10 states per eV and atom at the Fermi level.", "The resistivity times λ is 63.5 × 10⁻¹⁶ Ω m² in the ab plane and 50.6 along c, with a harmonic mean of 58.6.", "A check of the slopes at some points suggests that the interpolation makes the plasma frequency about 4% too low.", "The remaining notes are on the crystal's structure and ground state.", "Another structure of this formula, one from Alexandria in space group R-3m, lies 7 meV per atom below the crystal."]}, "run_times": {"this_property": ["r²SCAN single point with band energies, 8 runs (4 atoms, 500 k-points): from 5 s (bands at 100 k-points) to 10 s (bands at 320 k-points) on 4 vCPUs, summing to 59 s.", "r²SCAN single point with band energies, 6 runs (4 atoms, 500 k-points): from 5 s (bands at 2,029 k-points) to 19 s (bands at 3,650 k-points) on 16 vCPUs (AMD EPYC), summing to 69 s.", "BoltzTraP2, band interpolation and Boltzmann transport, 4 runs (4 atoms, 5 bands): from 7 s (245 irreducible k-points) to 24 s (1,521 irreducible k-points) on 4 vCPUs, summing to 47 s.", "BoltzTraP2, band interpolation and Boltzmann transport, 2 runs (4 atoms, 5 bands): 77 s (4,059 irreducible k-points) and 9.7 min (10,950 irreducible k-points) on 32 vCPUs (Intel Xeon).", "Together these used 6.3 vCPU-hours."]}}